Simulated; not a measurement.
{"formula": "GdPd", "space_group": "Cmcm", "property": "optical response and colour of a metal", "method": {"name": "r²SCAN", "program": "dft", "known_error": "In our tests on 21 metals, its reflectance near 633 nm missed the measured one by 4 percentage points in the median, but by 19 to 28 in copper, TiN and AuAl₂, and in an earlier test by 38 in VN."}, "notes": ["The spectrum is that of independent particles, without local fields or spin–orbit coupling. The free electrons' damping isn't calculated, but taken as 0.1 eV. The transitions between bands are smeared by 0.1 eV, and their lifetimes, which would smooth peaks and dips, are left out.", "A reflectance is a flat surface's at normal incidence, and the colour is that of its mirror reflection in daylight. They and ε are means over polarisations. The film is free-standing and has that mean ε, and the sunlight is AM1.5G. The sphere is far smaller than the wavelength, and a value for a range is a mean over photon energy. The dip is the lowest clear local minimum from 390 to 750 nm, and its place is only rough.", "These are the figures of the magnetic order that is given, and can change much with that order. The plasma energy and colour can be far off if the moments are false. r²SCAN misplaces the f levels of Gd, so the transitions from or to them are unreliable.", "The lowest plasmon is taken as the first energy at which ε₁ rises through zero with an ε₂ under 2, or under 5 if that zero is sharp. The strongest peak of energy loss can lie far higher. Over 8 eV ε₁ often grazes zero, so the plasmon can be many eV wide, and another zero could have counted. Its energy hasn't been tested against measurement.", "The remaining notes are on the crystal's structure and ground state.", "r²SCAN can choose the wrong magnetic order in a metal."], "caution": "The crystal's structure or ground state is in some doubt; see the notes after the results.", "values": {"unscreened_plasma_energy_of_free_electrons_eV": 4.43, "least_unscreened_plasma_energy_over_polarisations_eV": 3.66, "polarisation_of_plasmon_and_onset": "along c", "lowest_plasmon_eV": 11.66, "interband_onset_eV": null, "reflectance_percent": {"450 nm": 42, "550 nm": 51, "633 nm": 50, "650 nm": 50}, "permittivity_at_633_nm": {"ε1": 0.52, "ε2": 16}, "dip_in_reflectance": {"wavelength_nm": 410, "reflectance_percent": 39}, "interband_ε2": {"0.5 eV": 31, "0.75 eV": 31, "1 eV": 23, "1.25 eV": 20, "1.5 eV": 19, "2 eV": 16, "3 eV": 9.6, "5 eV": 7.1}, "colour_CIELAB": {"L*": 76, "a*": -1, "b*": 8, "C*": 9}, "sunlight_absorbed_by_an_opaque_piece_percent": 46, "daylight_through_a_10_nm_film_percent": 31, "width_of_hyperbolic_range_eV": 0.0, "absorption_of_a_small_sphere_in_water_um2_per_um3": {"400 to 700 nm": 20, "700 to 1350 nm": 7.3}, "mean_interband_ε2_from_800_to_2500_nm": 24}, "structure": {"cell": {"a": 3.781, "b": 10.667, "c": 4.533}, "sites": [["Gd", "4c", 0, 0.1375, 0.25], ["Pd", "4c", 0, 0.4145, 0.25]], "relaxed_in": "r²SCAN", "starting_structure": "a measured one from the Crystallography Open Database"}, "ground_state": {"method": "r²SCAN", "program": "dft", "energy_above_hull_meV_per_atom": 0, "magnetic_order": "ferromagnetic", "kind_of_order_is_decided_in_this_method": false}, "notes_on_the_results": {"notes": ["The free electrons' plasma energy is 4.43 eV (4.5 along a, 3.7 along b and 5.0 along c). The plasmon is given for light polarised along c, where the crystal conducts best. That polarisation's ε₁ first rises through zero at 2.38 eV, but with an ε₂ of 8.2 that is too damped to count as a plasmon. The lowest zero that is sharp, or has little loss, is the plasmon at 11.66 eV.", "For light polarised along c, the ε₂ of the transitions between bands is already over 1 at 0.3 eV, the lowest energy that is looked at, so no onset is given. A clear window, in which it stays under 1 just above the plasmon, is looked for only where the plasmon lies under 5 eV.", "At 633 nm, by axis, ε is 1.5 + 17i along a, 3.2 + 17i along b and −3.1 + 14i along c. Depending on the polarisation, it reflects 50% along a, 48% along b and 53% along c, a contrast of 5 points.", "The absorption of a small sphere of it in water has no strong, clear peak between 0.5 and 5 eV, but rises to 71 μm² per μm³ by 5 eV. The sphere's plasmon needs ε₁ near −3.5 and a small ε₂.", "From 2.39 eV to 2.95 eV, ε₁ is negative for one polarisation and positive for another, and that is the widest of several such stretches. But to count as hyperbolic it has to be larger in size than ε₂ in both, and no such range is 0.05 eV wide. Within that stretch it comes nearest at 2.56 eV, where ε is −0.86 + 11i along a, −2.2 + 12i along b and 2.7 + 8.8i along c.", "The remaining notes are on the crystal's structure and ground state.", "The magnetic order is undecided, since the lowest states are too close to rank with confidence."]}, "run_times": {"this_property": ["r²SCAN single point with independent-particle optics (4 atoms, 2,560 k-points, 61 empty bands, spin-polarised): 27 min on 16 vCPUs (AMD EPYC)."]}}